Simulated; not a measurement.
{"formula": "MgZn3S4", "space_group": "I-42m", "property": "point defect", "of": {"defect": "Li on Zn's site", "site": ["Zn", "4d", 0, 0.5, 0.25]}, "method": {"name": "r²SCAN supercell at one k-point, searched from several starting structures in PBEsol, corrected for its size, and set against HSE06's band edges", "program": "VASP 6.6.1, with our DFT code for the band edges and the permittivity, and pydefect 0.10.1 for the correction", "known_error": "Twenty-four acceptors' levels were 0.26 eV from measured ones on average, and mostly too deep, and localised holes were up to 0.8 eV too deep; formation energies were 0.5 eV off for Schottky and Frenkel pairs, nearly all in halides, and a like calculation of neutral oxygen vacancies was 0.8 eV off."}, "notes": ["Charges from +1 to −1 were calculated, in a supercell of 48 atoms whose images lie 10.2 Å apart. There, at one mean-value k-point, away from Γ, VASP relaxed eleven defect structures with PBEsol, and then, with r²SCAN, the best at each charge that the defect held. A relaxation stops, often at its first step in the second functional, once it is predicted to gain under 4 meV more in the first or 8 meV in the second, and that gain is counted. One that runs out of steps may have up to 50 meV left. The size correction (after Kumagai and Oba) uses a static permittivity of 7.9 to 8.0 by axis. Of two sites it is on the one that is lowest at a charge of −1, by 0.06 eV in PBEsol. Its other charges were started only there, and on another site its levels may differ.", "The remaining notes are on the crystal's structure and ground state.", "The gap in r²SCAN is typically 20 to 30% too narrow, by our tests."], "caution": "Some of these results are doubtful; see the notes after them.", "structure": {"cell": {"a": 5.459, "c": 10.907}, "sites": [["Mg", "2a", 0, 0, 0], ["Zn", "2b", 0, 0, 0.5], ["Zn", "4d", 0, 0.5, 0.25], ["S", "8i", 0.2423, 0.2423, 0.3718]], "relaxed_in": "r²SCAN", "starting_structure": "a calculated one from the Alexandria database"}, "values": {"host_band_gap_eV": 3.62, "stable_charges": [0, -1], "further_charges_may_be_stable": true, "transition_levels": [{"charges": "0/-1", "above_valence_band_eV": 0.58, "below_conduction_band_eV": 3.04}], "formation_energy_with_fermi_level_at_valence_band_top_eV": {"+1": 1.25, "0": 1.17, "-1": 1.75}, "formation_energy_with_fermi_level_in_mid_gap_eV": -0.05, "growth_for_these_energies": {"favours_the_defect": "most", "chemical_potentials_from_elements_at_0_K_eV": {"Li": -2.27, "Zn": -1.96}, "in_equilibrium_with": ["the phases into which the crystal would decompose, in its place", "elemental S", "solid ZnS from the Materials Project", "solid Li₂S from the Materials Project"]}, "unpaired_electrons": {"0": 1, "-1": 0}}, "ground_state": {"method": "r²SCAN", "program": "our DFT code", "energy_above_hull_meV_per_atom": 17, "magnetic_order": "none"}, "notes_on_the_results": {"notes": ["Aligned by the mean electrostatic potential, HSE06's valence-band top lies 0.46 eV below r²SCAN's, and its conduction-band bottom 0.16 eV above r²SCAN's, whose gap is 3.00 eV with the supercell's settings. Unless it is said below, a deep level stays put while those edges move, so its depth changes by that edge's shift.", "At the level (0/−1) the hole is localised on a single S (one with 1 Li, 1 Mg and 2 Zn neighbours), though it is at the point of spreading. Its energy is taken from the orbital that it empties, in the distorted cell with that orbital filled, since r²SCAN would spread it out, and moves with the valence-band top from r²SCAN to HSE06. In our tests holes that spread this far over their neighbours came out 0.2 to 0.3 eV too deep in a cell of the usual size. It isn't known whether the defect can turn positive, since no starting structure put a second hole into the first one's distortion.", "At a charge of −1, it has 4 S at 2.39 Å, where Zn had 4 S at 2.34 Å. At a charge of 0 the defect has the localised hole. 49% of its orbital is on one S, with 13% in all on two more S nearby. The first S's 2 bonds to Zn, of 2.29 Å, lengthen by 0.07 Å, its bond to Mg, of 2.39 Å, lengthens by 0.07 Å, and its bond to Li, of 2.39 Å, lengthens by 0.42 Å. The S moves 0.27 Å relative to those neighbours.", "At a charge of +1 it or the atoms near it can rearrange, but the best such structure that was found misses being stable by 0.08 eV where it comes nearest: it has 4 S at 2.28 to 2.43 Å, where Zn had 4 S at 2.34 Å, and lies 0.5 Å off the site, and one S atom has moved 1.0 Å off its site, and two S have formed a bond of 2.13 Å.", "These energies put the crystal 17 meV per atom above its competing phases of other formulas, which is within the functional's error, so it is taken as level with them, which narrows the chemical potentials' range or fixes them.", "The following capture's numbers are only for information, and aren't settled, since the carrier is loosely trapped, and in GaN such a one's emission came out 0.8 eV too low. At a charge of 0 the defect can capture an electron from the conduction-band bottom, which frees 3.03 eV. The atoms then move, by 2.4 amu^½ Å in mass-weighted distance, and give 0.53 eV to phonons, so the emission peaks at 2.50 eV. Of that relaxation, 0.16 eV is the correction for the cell's size, mostly for the ions' polarisation beyond it. The motion and its forces are only those within the cell. By the forces that set off that motion, the phonons' mean energy is 31 meV, and so the Huang–Rhys factor is 17. That makes the band 0.30 eV wide at half its height in the cold, and 0.41 eV at 300 K. The two states' parabolas cross 3.0 eV up, which is the classical barrier to capture without light. Any error in HSE06's gap passes into these energies.", "With the Fermi level less than 1.86 eV below the conduction-band bottom its energy is below zero, so it would form until it had pushed the Fermi level back.", "Only the nearest neighbours are listed, so longer bonds may be left out. HSE06 often makes so wide a gap too narrow, by a few tenths of an eV or, in the widest, by over 2 eV, so levels may lie further from one edge or both than is given, and one just inside the true gap may be missed. The edges' error also passes into the formation energies of charged states, and of those with a shallow or localised carrier."]}, "run_times": {"this_property": ["Our DFT code, r²SCAN single point (8 atoms, 75 k-points): 7 s on 4 vCPUs (AMD EPYC).", "Our DFT code, HSE06 single point (8 atoms, 75 k-points): 20 s on 16 vCPUs (AMD EPYC).", "Our DFT code, r²SCAN single point with band energies (8 atoms, 147 k-points, bands at 4 k-points): 10 s on 4 vCPUs (AMD EPYC).", "Our DFT code, r²SCAN DFPT Γ-point phonons, permittivity and Born charges with their ground state (8 atoms, 5×5×5 k-mesh, further k-points of its own for the field's response): 21 s on 16 vCPUs (AMD EPYC).", "pydefect, finite-size charge corrections, 16 runs: 2 to 3 s each on 4 vCPUs, summing to 33 s.", "Its runs, timed or not, include those on the perfect crystal, and any on an element, but not those behind its hull of competing phases."]}}